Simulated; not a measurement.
{"formula": "SnVBr4", "space_group": "P2/m", "property": "effective masses", "method": {"name": "r²SCAN+U+rVV10 without spin–orbit coupling or phonons, as the bare bands' conductivity masses, averaged over each edge's carriers at 300 K", "program": "The DFT code and BoltzTraP2 26.3.1", "known_error": "We have no test on magnets, whose masses depend strongly on the functional and the U."}, "notes": ["The layers lie in the bc plane.", "A carrier's mass is the harmonic mean over directions.", "The distance to the next band is the least at one k-point, among the states within 0.1 eV of the edge.", "A density-of-states mass is that of one band with both spins which would hold as many carriers.", "Spin–orbit coupling on its heavy atoms can change the masses markedly.", "The moments are held in their order, which a real crystal may have lost at 300 K. Another order, even of nearly the same energy, can halve or double a heavy mass.", "These masses can depend strongly on the U, and with the same U two codes differed by a quarter in one of our tests. Real carriers in such a crystal may hop as small polarons, which are left out.", "Coordinates of k are in the reciprocal axes of the conventional cell.", "The remaining notes are on the crystal's structure and ground state.", "In our tests on five chlorides and bromides, the gap in r²SCAN with a U was up to 1.5 eV too narrow.", "r²SCAN+U+rVV10 can choose the wrong magnetic order, or give one to a crystal that really has none."], "caution": "The crystal's structure or ground state is in some doubt; see the notes after the results.", "values": {"electron_mass_mₑ": 1.1, "electron_masses_by_direction_mₑ": {"along c": 0.75, "along b": 0.75, "normal to the bc plane": 10}, "electron_mass_within_layers_mₑ": 0.75, "electron_density_of_states_mass_mₑ": 1.5, "effective_density_of_conduction_states_at_300_K_per_cm3": 4.5e+19, "conduction_bottom_at": "zone-boundary point k = (0.5, 0, 0)", "distance_to_the_next_conduction_band_of_its_spin_eV": 0.46, "distance_to_the_conduction_bottom_of_the_other_spin_eV": 0.05, "hole_mass_mₑ": 2.1, "hole_masses_by_direction_mₑ": {"at 19° from the normal to the ab plane": 1.2, "at 19° from a": 2.8, "along b": 4.3}, "hole_mass_within_layers_mₑ": 2.0, "hole_density_of_states_mass_mₑ": 1.6, "effective_density_of_valence_states_at_300_K_per_cm3": 5.1e+19, "valence_top_at": "zone-boundary point k = (0.5, 0, 0)", "distance_to_the_next_valence_band_of_its_spin_eV": 0.58, "distance_to_the_valence_top_of_the_other_spin_eV": 0.56}, "structure": {"cell": {"a": 6.217, "b": 3.975, "c": 7.21, "beta": 91.92}, "sites": [["Sn", "1a", 0, 0, 0], ["V", "1f", 0, 0.5, 0.5], ["Br", "2m", 0.2377, 0, 0.3632], ["Br", "2n", 0.2632, 0.5, 0.8022]], "relaxed_in": "r²SCAN+U+rVV10 (U = 1 eV on V)", "starting_structure": "a calculated one from the Open Quantum Materials Database"}, "ground_state": {"method": "r²SCAN+U+rVV10", "program": "dft", "energy_above_hull_meV_per_atom": 53, "magnetic_order": "ferromagnetic", "kind_of_order_is_decided_in_this_method": false}, "notes_on_the_results": {"notes": ["The remaining notes are on the crystal's structure and ground state.", "The magnetic order is undecided, since the lowest states are too close to rank with confidence.", "The gap depends on the order: in r²SCAN+U+rVV10 and on the same k-points, another state, with opposed spins and no net moment, has a gap that is 0.18 eV wider."]}, "run_times": {"this_property": ["r²SCAN+U+rVV10 single point with band energies, 6 runs (6 atoms, 224 k-points, spin-polarised): from 14 s (bands at 290 k-points) to 33 s (bands at 320 k-points) on 16 vCPUs (Intel Xeon), summing to 1.9 min.", "BoltzTraP2, band interpolation and Boltzmann transport (6 atoms, 4 bands, 596 irreducible k-points): 6 s on 4 vCPUs (AMD EPYC).", "Together these used 31 vCPU-minutes."]}}